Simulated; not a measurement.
{"formula": "AgSn5Te6", "space_group": "C2/m", "property": "Mössbauer parameters", "of": {"nucleus": "119Sn"}, "method": {"name": "r²SCAN+rVV10", "program": "dft", "known_error": "In our tests its isomer shifts missed 27 measured ones by 0.12 mm/s on average, and its splittings were typically a quarter off, and too large for tin(II)."}, "notes": ["The parameters are for atoms at rest. Velocities are for the γ ray of 23.87 keV. The splitting has the sign of eQVzz, for the excited level's tabulated quadrupole moment Q of −132 mb (Stone, IAEA, INDC(NDS)-0833, 2021). A site's number counts its element's sites in the structure's order.", "The isomer shift is against CaSnO₃ or SnO₂, from the density at the nucleus by a straight line that is fitted to the measured shifts of 27 sites. How well it ranks similar crystals hasn't been tested.", "Spin–orbit coupling is left out, which can move the gradients at and beside Sn and Te. In our tests it moved some heavy elements' by next to nothing, and Bi's in Bi₂Se₃ by over half."], "caution": "Some of these results are doubtful; see the notes after them.", "structure": {"cell": {"a": 7.622, "b": 13.204, "c": 7.609, "beta": 109.27}, "sites": [["Ag", "2a", 0, 0, 0], ["Sn", "2d", 0, 0.5, 0.5], ["Sn", "4g", 0, 0.3367, 0], ["Sn", "4h", 0, 0.1717, 0.5], ["Te", "4i", 0.2421, 0, 0.7558], ["Te", "8j", 0.2447, 0.1636, 0.2452]], "relaxed_in": "r²SCAN+rVV10", "starting_structure": "a calculated one from the Alexandria database"}, "values": {"sites": {"Sn1": {"isomer_shift_mm_per_s": 3.32, "quadrupole_splitting_mm_per_s": -0.1, "Vzz_1e21_V_per_m2": 1.16, "asymmetry": 0.36, "Vzz_axis": "towards a neighbouring Te"}, "Sn2": {"isomer_shift_mm_per_s": 3.29, "quadrupole_splitting_mm_per_s": -0.03}, "Sn3": {"isomer_shift_mm_per_s": 3.29, "quadrupole_splitting_mm_per_s": 0.05, "Vzz_1e21_V_per_m2": -0.61, "asymmetry": 0.44, "Vzz_axis": "towards a neighbouring Te"}}, "mean_isomer_shift_mm_per_s": 3.3}, "ground_state": {"method": "r²SCAN+rVV10", "program": "dft", "energy_above_hull_meV_per_atom": 13, "magnetic_order": "none"}, "notes_on_the_results": {"notes": ["At Sn1, a coarser mesh of k-points changes the quadrupole splitting by 0.01 mm/s.", "At Sn2, a coarser mesh of k-points changes the quadrupole splitting by 0.01 mm/s.", "So its gradient, in 10²¹ V/m², isn't given as a value: Vzz = +0.31 at 58° to its shortest bond (to Te) and η = 0.16.", "At Sn3, a coarser mesh of k-points changes the quadrupole splitting by 0.01 mm/s.", "By Löwdin's projections, Sn1's valence shell holds 1.84 s and 2.01 p electrons, of which the p orbital along the axis of Vzz holds 0.66 electrons, and the two across it 0.67 each on average; Sn2's valence shell holds 1.82 s and 2.03 p electrons, of which the p orbital along the axis of Vzz holds 0.67 electrons, and the two across it 0.68 each on average; Sn3's valence shell holds 1.83 s and 2.02 p electrons, of which the p orbital along the axis of Vzz holds 0.68 electrons, and the two across it 0.67 each on average. These counts move charge from anions to cations, so they compare only between sites with like neighbours, and to about 0.03 electron. In our tests an imbalance of under 0.2 electron followed the gradient poorly. In a few test crystals an s electron was worth about +3.6 mm/s of shift, and a p electron −0.4."]}, "run_times": {"this_property": ["r²SCAN+rVV10 single point with electric field gradients, 2 runs (12 atoms): 22 s (294 k-points) and 29 s (576 k-points) on 16 vCPUs (AMD EPYC).", "r²SCAN+rVV10 single point (12 atoms, 294 k-points): 26 s on 16 vCPUs (AMD EPYC).", "Together these used 21 vCPU-minutes."]}}